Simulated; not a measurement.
{"title": "Diffusion of Si through NbC, by C vacancies", "series": ["Guests in NbC, on the C site", "Si in conducting carbides, on a non-metal's site"], "method": "Plane-wave PAW DFT in our DFT code, in a neutral periodic cell of the ideal crystal, of fixed size, at 0 K, with no zero-point energy or spin–orbit coupling. The learned potential PET-OMat-S 1.0 proposed starting structures, and gives none of the values. r²SCAN relaxed them with quicker settings: a 2×2×2 k-mesh, a smearing of 0.2 eV, coarser grids, larger cores for a host's late metals, and plane waves that fade out around 390 eV. r²SCAN's energies are single points at those structures, on a 5×5×5 mesh (interpolated from a coarser one) with that cutoff at 390 eV and a search for lower electronic and magnetic states, and are extrapolated from a smearing of 0.1 eV to none. PBEsol, RPBE and optB86b-vdW gave single points on the coarse mesh, with spin only where r²SCAN has moments and with those structures stretched to each one's own lattice, and take r²SCAN's correction for the mesh. HSE06 did likewise at r²SCAN's lattice, for r²SCAN's lowest form and highest saddle alone, though a hybrid on so coarse a mesh is unreliable in a conductor.", "search": "The potential found 7 forms and tried 66 paths between them. r²SCAN then made 8 relaxations, screened the saddles that could matter by single points, and made 2 climbing-image elastic bands, from bent starts. No saddle's vibrations were calculated. The search allows one vacancy, within 5.8 Å of the guest, and at most one host atom on a wrong site, so it leaves out clusters of vacancies. This is diffusion through the perfect lattice, while in a real film grain boundaries are often much faster.", "definitions": "The migration barrier is the highest saddle of the lowest path found on which the guest can travel without end, over the defect's lowest form. The pair has to travel as a whole, so the vacancy must also get round the guest, or leave it and come back. A binding energy is positive where the two attract. The activation energies are the highest saddle over the lone guest on its site, with and without the cost of making the vacancy, and hold at low temperature while few guests are paired. But where a vacancy costs less than the binding energy, most guests on these sites are paired in equilibrium, so the one with equilibrium vacancies counts from the pair, and equals the migration barrier. Clusters aren't allowed for. A guest that prefers another sort of site has to pay that difference too. A removed host atom goes to a reservoir at either of two limits. Each is where the host meets that pure element (body-centred cubic Nb; diamond) or, if that comes first, where the other element's vacancies cost nothing. Each method has its own limits, which are named as in r²SCAN. These are outer bounds, which ignore antisites, the host's other compounds and any that the guest would form. A relaxation volume is by how much the defect would swell a free crystal, and directions are on the conventional cell's three axes.", "known_errors": "Against measurements, the main method's activation energies with equilibrium vacancies, taken at a pure element's chemical potential or midway between the two and not at these records' narrower limits, were 51% off on average (2.25 eV, and at worst 101% too high, for Mo in MoSi₂) for 10 cases in TiC, ZrC, NbC, NiAl, MoSi₂, TiSi₂, CoSi₂ and TiN, and 9 were too high. That misses our mark for the values. The other functionals erred alike. The cell's size and the search's limits explain a part. The rest, which wasn't tested, is probably that real samples are off stoichiometry, and diffuse by clusters of defects or along boundaries. So diffusion in a real film may be many decades faster. The barrier wasn't checked apart from the other terms. In tests, a final mesh 1.6 times as dense moved 9 barriers by 0.01 eV on average (0.4% of their size, and 0.03 eV at most), and 21 vacancies' formation energies by 0.03 eV on average (1.4% of their size, and 0.13 eV at most). Cells of twice the size moved 14 barriers by 0.09 eV on average (3.0% of their size, and 0.39 eV at most), and 12 vacancies' formation energies by 0.07 eV on average (2.3% of their size, and 0.29 eV at most). VASP in our DFT code's place moved 7 barriers by 0.01 eV on average (0.3% of their size, and 0.02 eV at most), and 4 vacancies' formation energies by 0.01 eV on average (0.3% of their size, and 0.02 eV at most). The search can miss a lower path or form. Of 53 routes that a test searched again, twice as hard and with other potentials, 4 ended with a saddle or a resting form over 0.1 eV lower, and 2 with one that much higher, by up to 23% of the barrier. Binding energies are less sure in proportion. The denser mesh moved 7 of them by 0.03 eV on average (9% of their size, and 0.06 eV at most), and the larger cells moved 10 by 0.04 eV (10%, and 0.14 eV at most).", "host": {"name": "NbC", "structure": "rock salt", "space_group": "Fm-3m (225)", "r²SCAN lattice constants, Å": [4.482, 4.482, 4.482], "r²SCAN bulk modulus, GPa": 311, "supercell": "128 sites, at least 12.68 Å from their images", "formation energy, eV per atom": {"r²SCAN": -0.69, "PBEsol": -0.63, "RPBE": -0.61, "optB86b-vdW": -0.65}, "r²SCAN mean Bader charges, e": {"Nb": 1.85, "C": -1.85}}, "values": {"migration barrier, eV": {"r²SCAN": 2.38, "PBEsol": 2.42, "RPBE": 2.26, "optB86b-vdW": 2.48, "HSE06": 2.34}, "binding energy of the lowest pair, eV": {"r²SCAN": 0.0, "PBEsol": -0.03, "RPBE": -0.02, "optB86b-vdW": -0.03}, "activation energy at a fixed concentration of vacancies, eV": {"r²SCAN": 2.39, "PBEsol": 2.45, "RPBE": 2.28, "optB86b-vdW": 2.5}, "r²SCAN binding energy of a pair 5.49 Å apart, eV": -0.03, "the path's highest hop that moves the guest": {"in which": "the guest moves 3.02 Å", "its top over the lowest pair, eV": {"r²SCAN": 2.38, "PBEsol": 2.42, "RPBE": 2.26, "optB86b-vdW": 2.48, "HSE06": 2.34}}, "directions": "That barrier is for travel in all three dimensions."}, "rates": {"about": "Each is log₁₀ of a rate in s⁻¹, as ν exp(−E/kT) with that functional's energy. ν is 6.5 THz, the frequency in a sine-shaped well of the limiting hop's r²SCAN height, length and mass. That leaves out the entropy and the number of equivalent hops, which can add two or more decades, and an error of 0.1 eV is 0.75 decades at 400 °C.", "one pair's passages over the highest saddle": {"100 °C": {"r²SCAN": -19.4, "PBEsol": -19.9, "RPBE": -17.7, "optB86b-vdW": -20.6}, "400 °C": {"r²SCAN": -5.0, "PBEsol": -5.3, "RPBE": -4.1, "optB86b-vdW": -5.7}, "800 °C": {"r²SCAN": 1.6, "PBEsol": 1.5, "RPBE": 2.2, "optB86b-vdW": 1.2}}}, "the lowest form, in r²SCAN": {"form": "The guest is on a site of C, 0.07 Å from its centre. Empty site: C (3.1 Å from the guest).", "guest's nearest atoms' distances, Å": {"Nb": [2.38, 2.38, 2.42, 2.42, 2.43, 2.43]}, "guest's Bader charge, e": -0.98, "guest's Bader volume, Å³": 15.7, "guest's moment, μB": 0.0, "relaxation volume, Å³": 10.6, "atoms around the guest (x y z from it, Å)": "Nb -0.01 2.37 -0.21; Nb -0.01 -0.21 2.37; Nb -2.42 -0.03 -0.03; Nb 2.42 -0.05 -0.05; Nb 0.01 -0.06 -2.43; Nb 0.01 -2.43 -0.06; C 2.24 2.20 -0.05; C 2.24 -0.05 2.20; C -2.25 2.20 -0.05; C -2.25 -0.05 2.20; C 0.00 2.20 -2.31; C 0.00 -2.31 2.21; C 2.26 -0.05 -2.30; C 2.26 -2.30 -0.05; C -2.26 -0.05 -2.30; C -2.26 -2.30 -0.05; C 0.00 -2.30 -2.30"}, "the highest saddle, in r²SCAN": {"on a hop in which": "the guest moves 3.02 Å", "guest's nearest atoms' distances, Å": {"C": [1.93, 1.93], "Nb": [2.29, 2.29, 2.32, 2.43]}, "guest's Bader charge, e": 0.77, "guest's Bader volume, Å³": 12.2, "guest's moment, μB": 0.0, "relaxation volume, Å³": 15.1, "atoms around the guest (x y z from it, Å)": "C 1.19 -1.17 0.96; C 1.19 0.97 -1.17; Nb -1.16 1.27 -1.52; Nb -1.16 -1.52 1.27; Nb 1.54 1.23 1.23; Nb 1.46 -1.37 -1.38; Nb -3.32 1.00 1.00; C -3.26 -1.24 1.01"}, "path": {"about": "Energies here are r²SCAN's with the quicker settings, over form A, which is the lowest with the final ones. These hops can be repeated without end, and each round advances the guest by 1.58 Å along [1 -1 0] on average.", "forms": {"A": {"energy, eV": 0.0, "form": "The guest is on a site of C, 0.07 Å from its centre. Empty site: C (3.1 Å from the guest)."}, "B": {"energy, eV": 1.78, "form": "The guest is on a site of C, 0.1 Å from its centre. Empty or shared sites: C (3.1 Å from the guest), C (3.1 Å from the guest). An atom of C lies off the sites, 1.8 Å from the guest."}}, "hops": [{"from": "A", "to": "B", "in which": "an atom of C moves 1.89 Å", "top, eV": 2.12}, {"from": "B", "to": "A", "in which": "an atom of C moves 1.89 Å", "top, eV": 2.12}, {"from": "A", "to": "A", "in which": "the guest moves 3.02 Å", "top, eV": 2.26}]}, "notes_on_the_results": {"doubts": ["In PBEsol and RPBE, unlike r²SCAN, this ideal crystal would gain by forming vacancies or its elements at any chemical potentials, so they have no values at the limits. In PBEsol that may come only from a slight distortion of the perfect supercell."]}, "run_times": ["r²SCAN relaxation of the perfect supercell, in our DFT code (128 atoms): 99 s on 16 vCPUs (AMD EPYC).", "r²SCAN single points at the full cutoff, on the fine mesh with a search for lower electronic states, and on the coarse mesh, in our DFT code, 7 runs (127 to 128 atoms): 433 to 1,729 s each on 16 vCPUs (AMD EPYC, Intel Xeon).", "single points in PBEsol, RPBE, optB86b-vdW, in our DFT code, 4 runs (127 to 128 atoms): 95 to 1,770 s each on 8 vCPUs (AMD EPYC, Intel Xeon).", "relaxations of a reference crystal or molecule in each functional, in our DFT code, 8 runs (1 to 8 atoms): 4 to 12 s each on 8 vCPUs (AMD EPYC).", "a search for forms and paths with the learned potential PET-OMat-S 1.0, which only proposes structures (127 atoms): 759 s on 8 vCPUs (AMD EPYC).", "a stretch of the search for the lowest path, which is many r²SCAN relaxations and elastic bands, in our DFT code (127 atoms): 1,971 s on 16 vCPUs (Intel Xeon).", "single points in HSE06, in our DFT code (127 atoms): 55 s on one H100.", "a search for single sites' forms with the learned potential PET-OMat-S 1.0, which only proposes structures, 2 runs (127 to 128 atoms): 81 to 370 s each on 4 vCPUs (AMD EPYC).", "r²SCAN relaxations of one site, in our DFT code, 2 runs (127 to 128 atoms): 92 to 182 s each on 8 vCPUs (AMD EPYC, Intel Xeon)."]}